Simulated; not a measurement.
{"formula": "In3SbTe2", "space_group": "Immm", "property": "orbital make-up of the electronic states", "method": {"name": "r²SCAN+rVV10, with Löwdin's projections of the states", "program": "our DFT code", "known_error": "In our tests on 61 crystals, our DFT code and VASP agreed within 0.05 eV on a centre and 1 point on a share nine times in ten, but another choice of orbitals often changes a share by 10 to 60% of itself, and typically moves a centre by 0.1 eV, or by 0.3 for an early metal's d and 0.7 for a metal's p."}, "notes": ["Our DFT code projects the states on free atoms' orbitals, made orthogonal by Löwdin's method, and our own script averages over energy, so counts and shares are approximate.", "A shell's centre is the mean energy of the middle 80% of its filled states, over all its element's atoms, and its marks are the means around their 10% and 90% points. Its count includes its share of the bonds, so a formally empty shell has one too.", "Energies are from the Fermi level, and states are counted down to −17 eV. A shell may have gaps between its marks, so its centre is a mean and needn't be a level. Weight in a distant band can pull a mark far out, and the centre too.", "Densities of states are of both spins, and are converged to about 5%, except beside narrow peaks and in dips. Those at the Fermi level are averaged over about 0.1 eV, so beside a steep edge they take in its tail.", "The rest of the states lies in shells that aren't named, such as most elements' outer s, or in no orbital, as between the atoms.", "These states are calculated without spin–orbit coupling, which would split In 5p, Sb 5p and Te 5p."], "caution": "The crystal's structure or ground state is in some doubt; see the notes after the results.", "values": {"filled_shells": {"In 5s": {"electrons_per_atom": 1.4, "centre_eV": -5.03, "lower_mark_eV": -8.9, "upper_mark_eV": -1.0}, "In 5p": {"electrons_per_atom": 1.6, "centre_eV": null, "lower_mark_eV": null, "upper_mark_eV": -1.2}, "Sb 5s": {"electrons_per_atom": 1.5, "centre_eV": -9.22, "lower_mark_eV": -10.5, "upper_mark_eV": -4.4}, "Sb 5p": {"electrons_per_atom": 3.5, "centre_eV": -2.82, "lower_mark_eV": -6.2, "upper_mark_eV": -0.8}, "Te 5s": {"electrons_per_atom": 1.7, "centre_eV": -11.55, "lower_mark_eV": -12.4, "upper_mark_eV": -7.2}, "Te 5p": {"electrons_per_atom": 4.3, "centre_eV": -3.18, "lower_mark_eV": -6.1, "upper_mark_eV": -1.2}}, "states_at_the_fermi_level_per_eV_per_atom": 0.27, "mean_states_per_eV_per_atom_in_ranges_from_the_fermi_level": {"−1.5 to 0 eV": 0.41, "−0.3 to 0 eV": 0.26, "0 to 0.3 eV": 0.31, "0 to 1.5 eV": 0.38}, "shares_at_the_fermi_level_percent": {"In 5s": 33, "In 5p": 26, "Te 5p": 21, "Sb 5p": 14, "Te 5s": 2, "Sb 5s": 1, "the rest": 3}, "states_at_the_fermi_level_per_eV_per_atom_of_its_element": {"In 5s": 0.18, "In 5p": 0.14, "Sb 5s": 0.024, "Sb 5p": 0.23, "Te 5s": 0.016, "Te 5p": 0.17}}, "structure": {"cell": {"a": 4.344, "b": 6.1, "c": 13.062}, "sites": [["In", "2a", 0, 0, 0], ["In", "4i", 0, 0, 0.3413], ["Sb", "2d", 0.5, 0, 0.5], ["Te", "4j", 0.5, 0, 0.1718]], "relaxed_in": "r²SCAN+rVV10", "starting_structure": "a calculated one from the Materials Project"}, "ground_state": {"method": "r²SCAN+rVV10", "program": "our DFT code", "energy_above_hull_meV_per_atom": 43, "magnetic_order": "none"}, "notes_on_the_results": {"notes": ["Part of In 5p lies far down, among the s bands, which pull its lower mark down to −11.6 eV, and can pull its centre too, which comes out at −4.67 eV, so neither is given as a value.", "Within 1.5 eV of the Fermi level the density of states, per eV and atom and averaged over about 0.1 eV, is highest (0.69) at −1.45 eV. Within 1.5 eV of the Fermi level it is lowest (0.25) at −0.35 eV.", "The remaining notes are on the crystal's structure and ground state.", "Learned potentials relaxed some other structures of this formula and put them higher, and DFT didn't calculate them, so one may still be lower."]}, "run_times": {"this_property": ["Our DFT code, r²SCAN+rVV10 single point with density of states (6 atoms, 9×9×9 k-mesh, 16×16×16 k-mesh for the density of states): 24 s on 16 vCPUs (AMD EPYC)."]}}